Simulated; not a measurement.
{"formula": "RbCuHF6", "space_group": "P1", "property": "refractive index and optical absorption", "method": {"name": "r²SCAN by independent particles, moved to HSE06's gap, without excitons, local fields, phonons or spin–orbit coupling", "program": "dft", "known_error": "We have no test on magnets, and in our tests on 54 other crystals with direct gaps over 1.2 eV, it missed the refractive index measured below the gap by 3% on average."}, "notes": ["The onsets share the error of HSE06's gap. In our tests on 44 magnetic insulators of 3d metals, HSE06 missed the measured gap, mostly an edge of absorption, by 0.7 eV on average, and was usually too wide.", "The remaining notes are on the crystal's structure and ground state.", "r²SCAN can choose the wrong magnetic order, or give one to a crystal that really has none."], "caution": "Some of these results are doubtful; see the notes after them.", "structure": {"cell": {"a": 4.711, "b": 5.453, "c": 5.84, "alpha": 85.18, "beta": 61.02, "gamma": 86.07}, "sites": [["Rb", "1a", 0, 0, 0], ["Cu", "1a", 0.4171, 0.4602, 0.3795], ["H", "1a", 0.7199, 0.5545, 0.636], ["F", "1a", 0.0015, 0.4285, 0.6283], ["F", "1a", 0.3227, 0.7502, 0.2752], ["F", "1a", 0.3827, 0.2891, 0.1309], ["F", "1a", 0.5174, 0.183, 0.5053], ["F", "1a", 0.5225, 0.6392, 0.6479], ["F", "1a", 0.8295, 0.502, 0.1603]], "relaxed_in": "r²SCAN", "starting_structure": "a calculated one from the Alexandria database"}, "values": {"refractive_index_at_long_wavelengths": 1.64, "electronic_permittivity": 2.7, "refractive_index_at_589_nm": 1.72, "refractive_index_at_589_nm_by_polarisation": {"at 26° from c": 1.59, "at 52° from b": 1.76, "at 42° from a": 1.8}, "birefringence_at_long_wavelengths": 0.176, "birefringence_at_589_nm": 0.217, "abbe_number": 9.6, "onset_of_direct_absorption_at_1_per_μm_eV": 3.09, "onset_above_band_gap_eV": 0.0, "onset_of_direct_absorption_at_10_per_μm_eV": 3.26, "direct_absorption_at_589_nm_per_μm": 0, "efficiency_of_an_ideal_solar_cell_0.5_μm_thick_by_direct_absorption_percent": 3.5}, "ground_state": {"method": "r²SCAN", "program": "dft", "energy_above_hull_meV_per_atom": 39, "magnetic_order": "antiferromagnetic"}, "notes_on_the_results": {"notes": ["Every transition is moved up by 1.79 eV, which makes the least direct gap 3.09 eV, as in HSE06. That is also its band gap.", "The transition across r²SCAN's least direct gap is weak: its Kane energy 2|p|²/m is 0.01 eV, as a mean over polarisations. The first transition at that point whose mean Kane energy is 1 eV or more lies 2.77 eV higher.", "Some polarisation reaches 1 per μm at 3.09 eV, and at 3.43 eV all of them do, a spread of 0.34 eV. The first polarisation lies at 26° from a and the last at 33° from c, 60° apart.", "Up to 10 eV, the mean ε₂, smoothed by 0.1 eV, has peaks of 1.0 at 3.3 eV, 2.3 at 4.5 eV, 6.9 at 5.8 eV and 5.3 at 6.3 eV.", "Sunlight (AM1.5G) offers 1.4 mA/cm² above the band gap of 3.09 eV, of which a film 500 nm thick on a mirror, with no reflection at its front, absorbs 1.4. With only the radiative loss of a perfect absorber with that gap, a film's efficiency would be 3.5%. That is as uncertain as the absorption near the edge.", "The shift exceeds the gap that it corrects, so the strength of the absorption near the edge is uncertain. Where that absorption is strong, the index is uncertain too, even at long wavelengths. In a magnet one shift for all transitions is crude, and those within an ion's own shell, which colour many such crystals, are missing.", "The remaining notes are on the crystal's structure and ground state.", "The crystal's relaxation moved far from the starting structure.", "Without a U, the gap in r²SCAN of a compound with moments on an open d shell can be several times too narrow."]}, "run_times": {"this_property": ["HSE06 single point with band energies (18 atoms, 36 k-points, bands at 7 k-points, spin-polarised): 81 s on 16 vCPUs (Intel Xeon).", "r²SCAN single point with independent-particle optics (18 atoms, 168 k-points, 84-point k-mesh for the optics, 127 bands, k·p interpolation between the k-points, spin-polarised): 76 s on 16 vCPUs (Intel Xeon).", "r²SCAN single point with independent-particle optics (18 atoms, 168 k-points, 1 k-point for the optics, 24 empty bands, spin-polarised): 92 s on 16 vCPUs (Intel Xeon).", "Together these used 66 vCPU-minutes."]}}